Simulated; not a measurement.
{"formula": "Ba2CuAs2", "space_group": "C2/m", "property": "Bader charges", "method": {"name": "r²SCAN+rVV10, with Bader's analysis of the density", "program": "our DFT code", "known_error": "In our tests on over 100 crystals, our DFT code's and VASP's mean charges of an element differed by 0.01 e in the median, and by about 0.3 e at most, in perchlorates, where our DFT code's match a calculation with all the electrons."}, "notes": ["Sites are numbered by element in the order of the structure's list, and are given only where an element's atoms differ by 0.05 e or more.", "A Bader charge is not an oxidation state: in a salt it's usually smaller, and in an alloy it also counts how the atoms share the space.", "Our own script averages the atoms' charges, and gives any maximum of the density on a bond between two like atoms of a non-metal or metalloid to those atoms.", "Electrons between the atoms, as in an electride, count as an atom's unless the density has a maximum there."], "caution": "The crystal's structure or ground state is in some doubt; see the notes after the results.", "structure": {"cell": {"a": 11.819, "b": 4.368, "c": 11.341, "beta": 108.45}, "sites": [["Ba", "4i", 0.0867, 0, 0.407], ["Ba", "4i", 0.3044, 0, 0.8564], ["Cu", "4i", 0.4252, 0, 0.1747], ["As", "4i", 0.0421, 0, 0.909], ["As", "4i", 0.3508, 0, 0.3499]], "relaxed_in": "r²SCAN+rVV10", "starting_structure": "a calculated one from the Alexandria database"}, "values": {"mean_charges_e": {"Ba": 1.27, "Cu": -0.07, "As": -1.23}, "charges_of_unlike_sites_e": {"As1": -0.93, "As2": -1.53}, "mean_basin_volumes_Å3": {"Ba": 27.8, "Cu": 18.3, "As": 32.4}}, "ground_state": {"method": "r²SCAN+rVV10", "program": "our DFT code", "energy_above_hull_meV_per_atom": 28, "magnetic_order": "none"}, "notes_on_the_results": {"notes": ["The remaining notes are on the crystal's structure and ground state.", "The ground state's bands, in r²SCAN+rVV10, touch or overlap only slightly, and that functional can close a real gap."]}, "run_times": {"this_property": ["Our DFT code, r²SCAN+rVV10 single point with Bader charges (10 atoms, 400 k-points): 31 s on 16 vCPUs (AMD EPYC)."]}}